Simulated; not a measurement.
{"formula": "CuAlTeSe", "space_group": "Cc", "property": "point defect", "of": {"defect": "F on Te's site"}, "method": {"name": "HSE06 supercell at one k-point, with the atoms held where r²SCAN left them after a search in PBEsol, and corrected for its size", "program": "VASP 6.6.1, with our DFT code for the band gap and the permittivities, and pydefect 0.10.1 for the correction"}, "notes": ["Charges from +1 to −1 were calculated, in a supercell of 48 atoms whose images lie 10.8 Å apart. There, at one mean-value k-point, away from Γ, VASP relaxed eleven defect structures with PBEsol, and then, with r²SCAN, the best at each charge that the defect held. A relaxation stops, often at its first step in the second functional, once it is predicted to gain under 4 meV more in the first or 8 meV in the second, and that gain is counted. One that runs out of steps may have up to 50 meV left. The size correction (after Kumagai and Oba) uses a static permittivity of 9.6 to 9.9 by axis.", "Only the nearest neighbours are listed, so longer bonds may be left out.", "The remaining notes are on the crystal's structure and ground state.", "r²SCAN puts Cu's and Ag's filled d levels too high, so such a compound's gap is typically 0.6 to 1.1 eV too narrow, and can close."], "structure": {"cell": {"a": 8.228, "b": 8.225, "c": 7.037, "beta": 124.99}, "sites": [["Cu", "4a", 0, 0.1375, 0], ["Al", "4a", 0.0245, 0.3869, 0.499], ["Te", "4a", 0.1355, 0.1218, 0.7498], ["Se", "4a", 0.1385, 0.3758, 0.2491]], "relaxed_in": "r²SCAN", "starting_structure": "a calculated one from the Open Quantum Materials Database"}, "values": {"host_band_gap_eV": 2.16, "stable_charges": [1, -1], "transition_levels": [{"charges": "+1/-1", "above_valence_band_eV": 1.38, "below_conduction_band_eV": 0.78}]}, "ground_state": {"method": "r²SCAN", "program": "our DFT code", "energy_above_hull_meV_per_atom": 16, "magnetic_order": "none"}, "notes_on_the_results": {"notes": ["VASP then ran HSE06 on four of the defect's structures and on the perfect cell, with the atoms held. Those are the states that were stable in r²SCAN or might become so, and the hybrid hasn't tested any other charge. The valence-band top is the perfect cell's highest level, moved by r²SCAN's step from its k-point to the true top, and the gap of 2.2 eV is HSE06's by our DFT code. These values leave out spin–orbit coupling, which narrows the ground state's gap by 0.05 eV.", "As the Fermi level rises through the gap, the defect's charge goes from +1 to −1. (+1/−1) lies 1.38 eV above the valence-band top and 0.78 eV below the conduction-band bottom. It takes more than one electron at once (negative U), and there the charge 0 lies 0.16 eV higher.", "Counting from the valence-band top, the study from r²SCAN's energies, in the same gap, has (+1/−1) at 1.39 eV.", "At a charge of +1, it has 2 Al at 1.89 Å, where Te had 2 Cu at 2.57 Å and 2 Al at 2.62 Å (of which 2 Cu are now 3.94 to 4.02 Å away), and lies 1.2 Å off the site. At a charge of −1, it has 1 Al at 1.71 Å and 1 Cu at 2.37 Å, where Te had 2 Cu at 2.57 Å and 2 Al at 2.62 Å (of which 1 Cu is now 3.73 Å away and 1 Al is now 3.24 Å away), and lies 1.3 Å off the site, and one Al atom has moved 0.9 Å towards the defect's site."], "on_the_method": {"known_error": "Twenty donors' levels were 0.13 eV from measured ones on average, but the eight deeper than 0.1 eV were 0.3 off and the worst 1.2."}}, "run_times": {"this_property": ["Our DFT code, r²SCAN single point (8 atoms, 60 k-points): 10 s on 4 vCPUs (Intel Xeon).", "Our DFT code, HSE06 single point with band energies (8 atoms, 60 k-points, bands at 3 k-points): 89 s on 16 vCPUs (Intel Xeon).", "Our DFT code, r²SCAN single point with band energies (8 atoms, 100 k-points, bands at 4 k-points): 20 s on 4 vCPUs (Intel Xeon).", "Our DFT code, r²SCAN DFPT Γ-point phonons, permittivity and Born charges with their ground state (8 atoms, 75 k-points, 320-point k-mesh for the density and further k-points of its own for the field's response): 83 s on 16 vCPUs (AMD EPYC).", "pydefect, finite-size charge corrections, 18 runs: 2 to 3 s each on 4 vCPUs, summing to 39 s.", "Its runs, timed or not, include those on the perfect crystal, and the semilocal search for the defect's structures."]}}